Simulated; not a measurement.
{"formula": "NiFeV4O12", "space_group": "C2", "property": "relaxed structure and formation energy", "method": {"name": "r²SCAN+U (U = 2.4 eV on Ni, 2.5 eV on Fe and 1 eV on V)", "program": "dft", "known_error": "On oxides and halides with a U in our tests, it missed measured formation enthalpies by 0.03 eV per atom and volumes by 1% on average. Its competing phases and elements may have used one too. Put on one zero, their energies agreed within 0.13 meV per atom in nine of ten, but about one magnetic run in fifty ended in another state."}, "notes": ["A learned potential took the relaxation's first steps, and DFT finished it. No distortion of lower symmetry was looked for, except any that an order of spins or orbitals brings, so the crystal may be unstable against one.", "The hull is built from a list of measured and predicted phases of these elements, in the same method. Most of those were relaxed by a learned potential and then loosely by DFT, which in a few left the potential's cell as it was.", "The energies of the metals with a U, and of O₂, F₂ and Cl₂, each have a shift that is fitted to measured formation enthalpies.", "A label such as V1 counts that element's sites, in the structure's order.", "The formation energy is relative to Ni's fitted energy, Fe's fitted energy, V's fitted energy and O₂'s fitted energy.", "Our list of phases has no other structure of this formula, so none was compared.", "The relaxed crystal is itself among the listed phases, one from the Materials Project.", "In our tests on oxides, the gap in r²SCAN with a U missed measured ones by 0.5 eV on average, and was about as often too wide as too narrow.", "r²SCAN+U can choose the wrong magnetic order, or give one to a crystal that really has none."], "caution": "Some of these results are doubtful; see the notes after them.", "structure": {"cell": {"a": 9.927, "b": 8.966, "c": 5.78, "beta": 110.76}, "sites": [["Ni", "2a", 0, -0.0004, 0], ["Fe", "2b", 0, 0.1682, 0.5], ["V", "4c", 0.2022, 0.6761, 0.9904], ["V", "4c", 0.2038, 0.4942, 0.4945], ["O", "4c", 0.1143, 0.0039, 0.3844], ["O", "4c", 0.1168, 0.1648, 0.9008], ["O", "4c", 0.1368, 0.5935, 0.6939], ["O", "4c", 0.141, 0.5755, 0.1974], ["O", "4c", 0.1458, 0.8497, 0.9731], ["O", "4c", 0.1467, 0.3208, 0.4738]], "relaxed_in": "r²SCAN+U (U = 2.4 eV on Ni, 2.5 eV on Fe and 1 eV on V)", "before_relaxation": {"source": "a calculated one from the Materials Project", "space_group": "C2", "cell": {"a": 10.174, "b": 9.128, "c": 5.913, "beta": 110.81}, "sites": [["Ni", "2a", 0, 0, 0], ["Fe", "2b", 0, 0.1718, 0.5], ["V", "4c", 0.2023, 0.6755, 0.9929], ["V", "4c", 0.2047, 0.496, 0.4978], ["O", "4c", 0.1147, 0.0096, 0.3795], ["O", "4c", 0.1176, 0.1638, 0.8978], ["O", "4c", 0.1375, 0.5948, 0.696], ["O", "4c", 0.1422, 0.5745, 0.1998], ["O", "4c", 0.1445, 0.8489, 0.9753], ["O", "4c", 0.1504, 0.3214, 0.4806]]}}, "values": {"formation_energy_eV_per_atom": -2.147, "energy_above_hull_meV_per_atom": 16, "band_gap_eV": 1.23, "gap_is_direct": false, "least_direct_gap_eV": 1.27, "density_g_per_cm3": 3.52, "volume_Å3_per_atom": 13.36, "magnetic_order": "ferromagnetic", "kind_of_order_is_decided_in_this_method": false, "net_moment_μB_per_formula_unit": 6.0, "dimensions_of_bonding": 3, "is_polar": true, "nearest_neighbours_Å": {"V–O": 1.64, "Ni–O": 2.02, "Fe–O": 2.04}, "neighbours": {"Ni": "6 O (2 at 2.02, 2 at 2.08 and 2 at 2.11 Å) [NiO₆ octahedron, angles 81 to 98°]", "Fe": "6 O (2 at 2.04, 2 at 2.11 and 2 at 2.19 Å) [FeO₆ octahedron, angles 78 to 101°]", "V1 and V2": "4 O at 1.64 to 1.77 Å [VO₄ tetrahedron]", "O1 and O2": "1 V at 1.68 to 1.69 Å, 1 Ni at 2.08 to 2.11 Å and 1 Fe at 2.11 to 2.19 Å", "O3 and O4": "2 V at 1.76 to 1.77 Å (139 to 141° apart)", "O5": "1 V at 1.65 Å and 1 Ni at 2.02 Å (V–O–Ni 150°)", "O6": "1 V at 1.64 Å and 1 Fe at 2.04 Å (V–O–Fe 150°)"}, "shortest_distances_of_other_pairs_Å": {"Ni–Fe": 3.26, "V–V": 3.3, "Fe–V": 3.32, "Ni–V": 3.33}, "lowest_mixture_of_other_formulas": [{"formula": "Fe2V4O13", "space_group": "P2_1/c", "share_of_atoms": 0.528, "formation_energy_eV_per_atom": -2.169, "structure_is_from": "the Materials Project"}, {"formula": "Ni2V2O7", "space_group": "P2_1/c", "share_of_atoms": 0.306, "formation_energy_eV_per_atom": -1.987, "structure_is_from": "the Materials Project"}, {"formula": "VO2", "space_group": "P2_1/c", "share_of_atoms": 0.167, "formation_energy_eV_per_atom": -2.465, "structure_is_from": "our own calculations"}], "energy_above_that_mixture_meV_per_atom": 16}, "notes_on_the_results": {"notes": ["Through its 6 O, Ni shares edges with 2 Fe, and corners with 6 V. Through its 6 O, Fe shares edges with 2 Ni, and corners with 6 V. Through its 4 O, V1 shares corners with 2 Ni, 1 Fe and 2 V (V–O–V 139 to 141°). Through its 4 O, V2 shares corners with 1 Ni, 2 Fe and 2 V (V–O–V 139 to 141°).", "The magnetic order is undecided, since the lowest states are too close to rank with confidence.", "The gap depends on the order: in r²SCAN+U and on the same k-points, another state, with opposed spins and no net moment, has a gap that is 0.06 eV wider.", "Occupations of the d shells' natural orbitals, out of 1 for each spin, with U = 2.5 eV on Fe and 2.4 eV on Ni and 1 eV on V: Ni, majority 1.00 × 2, 0.99 × 2, 0.98 and minority 0.99 × 3, 0.13, 0.12; Fe, majority 1.00, 0.99 × 2, 0.98, 0.97 and minority 0.95, 0.12, 0.09, 0.04, 0.03; V1, majority 0.37, 0.36, 0.33, 0.29 × 2 and minority 0.36, 0.35, 0.32, 0.28, 0.26; V2, majority 0.37, 0.36, 0.33, 0.30, 0.29 and minority 0.36, 0.35, 0.33, 0.28, 0.26.", "The electrons with a U may settle in several states, and this is the lowest that a search found in this cell.", "The band gap runs from the top of the valence bands at the zone-boundary point k = (1, 0, −0.5) in the minority spin to the bottom of the conduction bands at a point near k = (0.78, 0, −0.29) in the other. At their nearest, the two edges' k-points lie 0.23 Å⁻¹ apart. The least direct gap within one spin lies at the zone-boundary point k = (1, 0, −0.5). Here k is in the reciprocal axes of the conventional cell."]}, "run_times": {"relaxation_and_ground_state": ["The learned potential PET-OMat, first guess at the structure, which DFT may not use (18 atoms): 10 s on 4 vCPUs (AMD EPYC).", "r²SCAN+U single point, 11 runs (18 atoms): from 15 s (36 k-points, light settings) to 45 s (36 k-points, spin-polarised) on 4 vCPUs (AMD EPYC), summing to 5.2 min.", "r²SCAN+U single point, 12 runs (spin-polarised): from 24 s (36 atoms, 24 k-points, light settings) to 1.8 min (36 atoms, 112 k-points) on 16 vCPUs (AMD EPYC), summing to 8.2 min.", "r²SCAN+U search for the lowest filling of the orbitals, 2 runs (18 atoms, 12 k-points, spin-polarised, light settings): 21 s to 1.7 min each on 4 vCPUs (AMD EPYC).", "r²SCAN+U relaxation (18 atoms, 36 k-points, spin-polarised, 7 steps): 34 s on 16 vCPUs (AMD EPYC).", "r²SCAN+U single point with band energies, 3 runs (18 atoms, 224 k-points, spin-polarised): from 36 s (bands at 26 k-points) to 54 s (bands at 110 k-points) on 16 vCPUs (AMD EPYC), summing to 2.3 min.", "Together these used 3.4 vCPU-hours."]}}